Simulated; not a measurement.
{"formula": "WMo3Se8", "space_group": "P-6m2", "property": "Raman spectrum", "method": {"name": "harmonic modes at Γ, from force constants by displacements in r²SCAN+rVV10, and Born charges and Raman tensors by perturbation theory in r²SCAN, with Placzek's formula for a powder's areas at 532 nm and 300 K, off resonance", "program": "The DFT code, with our own scripts for the modes, their symmetries and their areas", "known_error": "In our tests on 40 insulators, half of 110 measured Raman lines were met within 1.4%, and nine in ten within 7%; the line of largest area was the one that is measured strongest in 8 of 10 crystals (whose spectra we took from memory), and no efficiency was set against a measured one."}, "notes": ["Strongest means of largest area. Widths aren't calculated, and a narrow line may stand taller.", "Only a few kinds of bond are examined in naming a mode's motion, so it may also stretch others.", "Polar modes are given at their transverse frequencies, with only the Raman area that is scattered within about 15 cm⁻¹ of those. Their longitudinal and oblique waves scatter at other frequencies, and are left out of the lines, the total and the shares.", "The values leave out spin–orbit coupling."], "caution": "Some of these results are doubtful; see the notes after them.", "structure": {"cell": {"a": 3.304, "c": 26.212}, "sites": [["W", "1a", 0, 0, 0], ["Mo", "1b", 0, 0, 0.5], ["Mo", "2h", "1/3", "2/3", 0.2502], ["Se", "2g", 0, 0, 0.187], ["Se", "2g", 0, 0, 0.3135], ["Se", "2h", "1/3", "2/3", 0.0635], ["Se", "2h", "1/3", "2/3", 0.4368]], "relaxed_in": "r²SCAN+rVV10", "starting_structure": "a calculated one from the Alexandria database"}, "values": {"lines_allowed_by_symmetry": 16, "strongest_line_cm-1": 247, "strongest_line_percent_of_area": 46, "strongest_line_efficiency_1e-9_per_cm_per_sr": 2200, "total_efficiency_1e-9_per_cm_per_sr": 4700, "lines": [{"frequency_cm-1": 16, "symmetry": "E′", "area_percent_of_strongest": null, "kinetic_energy_and_motion": "Se 54%, W 29%, Mo 17%"}, {"frequency_cm-1": 18, "symmetry": "E″", "area_percent_of_strongest": null, "kinetic_energy_and_motion": "Se 62%, Mo 38%"}, {"frequency_cm-1": 24, "symmetry": "E′", "area_percent_of_strongest": null, "kinetic_energy_and_motion": "Se 60%, Mo 32%"}, {"frequency_cm-1": 31, "symmetry": "A1′", "area_percent_of_strongest": null, "kinetic_energy_and_motion": "Se 62%, Mo 38%"}, {"frequency_cm-1": 168, "symmetry": "E″", "area_percent_of_strongest": "<1", "kinetic_energy_and_motion": "Se 100%"}, {"frequency_cm-1": 169, "symmetry": "E′", "area_percent_of_strongest": "<1", "kinetic_energy_and_motion": "Se 100%"}, {"frequency_cm-1": 170, "symmetry": "E″", "area_percent_of_strongest": "<1", "kinetic_energy_and_motion": "Se 100%"}, {"frequency_cm-1": 175, "symmetry": "E″", "area_percent_of_strongest": "<1", "kinetic_energy_and_motion": "Se 100%; stretches W–Se"}, {"frequency_cm-1": 244, "symmetry": "A1′", "area_percent_of_strongest": 2, "kinetic_energy_and_motion": "Se 100%; stretches Mo–Se"}, {"frequency_cm-1": 247, "symmetry": "A1′", "area_percent_of_strongest": 100, "kinetic_energy_and_motion": "Se 100%; stretches Mo–Se"}, {"frequency_cm-1": 247, "symmetry": "E′", "area_percent_of_strongest": 13, "kinetic_energy_and_motion": "Se 54%, W 46%; stretches W–Se"}, {"frequency_cm-1": 253, "symmetry": "A1′", "area_percent_of_strongest": 66, "kinetic_energy_and_motion": "Se 100%; stretches W–Se"}, {"frequency_cm-1": 287, "symmetry": "E′", "area_percent_of_strongest": 32, "kinetic_energy_and_motion": "Mo 62%, Se 38%; stretches Mo–Se"}, {"frequency_cm-1": 287, "symmetry": "E″", "area_percent_of_strongest": "<1", "kinetic_energy_and_motion": "Mo 62%, Se 38%; stretches Mo–Se"}, {"frequency_cm-1": 287, "symmetry": "E′", "area_percent_of_strongest": 5, "kinetic_energy_and_motion": "Mo 62%, Se 38%; stretches Mo–Se"}, {"frequency_cm-1": 355, "symmetry": "A1′", "area_percent_of_strongest": "<1", "kinetic_energy_and_motion": "Mo 62%, Se 38%; stretches Mo–Se"}], "optical_modes_by_where_symmetry_allows_them": {"Raman": "5A1′ + 5E″", "infrared": "6A2″", "Raman and infrared": "6E′"}, "mean_electronic_permittivity": 12.59}, "ground_state": {"method": "r²SCAN+rVV10", "program": "dft", "energy_above_hull_meV_per_atom": 0, "magnetic_order": "none"}, "notes_on_the_results": {"notes": ["Its lines under 50 cm⁻¹ aren't counted among the strongest, in the shares or in the efficiencies. They lie close to the laser's own line, and their areas go nearly as the inverse square of an unsure frequency. As calculated, and in percent of the strongest line above 50 cm⁻¹, those areas are under 1 at 16, under 1 at 18, 21 at 24 and under 1 at 31 cm⁻¹.", "The line at 253 cm⁻¹ is 66% as strong as the strongest, so the calculation's error could make them change places.", "In the vibration at 247 cm⁻¹, with the largest move of an atom taken as 0.1 Å, the first-order changes of length include +0.04 to +0.07 Å for Mo–Se (2.53 Å long).", "For the three strongest lines above 50 cm⁻¹, the sites with at least 15% of the kinetic energy are: Se4 (54%), Se2 (22%) and Se1 (21%) in the A1′ line at 247 cm⁻¹; Se3 (96%) in the A1′ line at 253 cm⁻¹; Mo1 (45%), Se4 (27%) and Mo2 (17%) in the E′ line at 287 cm⁻¹. An element's sites are numbered in the structure's order.", "With a least direct gap of only 1.37 eV in r²SCAN+rVV10, the Raman strengths are rough, and in our test a gap of 1.2 eV gave ZnO the wrong strongest line. They grow fast as a gap narrows, so any error in the gap shows in them, and a laser of 2.33 eV that is near the real gap, or above it, gives other strengths, by resonance.", "The lowest frequency is too near zero to tell whether the crystal would distort, since for such a vibration a real one under 20 cm⁻¹ can't be told from an imaginary one.", "In its harmonic spectrum, by frozen waves, a mode at Γ or on the zone's boundary is too soft, beside the calculation's noise, to be sure of its frequency or that it's real.", "The remaining notes are on the crystal's structure and ground state.", "The crystal's relaxation began in space group P3m1 with 12 atoms in the primitive cell, and ended within 0.03 Å of the higher symmetry of space group P-6m2.", "At its size, the gap in r²SCAN+rVV10 is typically 20 to 40% too narrow, by our tests, and can be under half the real one."]}, "run_times": {"this_property": ["r²SCAN+rVV10 finite-difference Γ-point phonons with their ground state (12 atoms, 200 k-points): 2.3 min on 16 vCPUs (AMD EPYC).", "r²SCAN DFPT permittivity and Born charges with their ground state (12 atoms, 200 k-points, further k-points of its own for the field's response): 31 s on 16 vCPUs (AMD EPYC).", "r²SCAN DFPT Raman tensors and χ⁽²⁾ with their ground state (12 atoms, 49 k-points, 392-point k-mesh for the density and further k-points of its own for the field's response): 4.5 min on 16 vCPUs (AMD EPYC).", "Together these used 2.0 vCPU-hours."]}}